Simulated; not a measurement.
{"material": "amorphous SiO₂/largely crystalline HfO₂ with an oxide layer of 75% Ti and 25% Eu", "family": "dipole layers between amorphous silica and largely crystalline hafnia", "design": {"dopant": "Eu", "codopant": "Ti", "share": 75}, "added_cations_1e14_per_cm2": {"Eu": 1.81, "Ti": 5.44}, "method": "Learned potentials made this structure. NEP89 quenched the two films, and PET-MAD relaxed them, and then, with every mass set to 25 u, melted the middle of the stack at 5000 K, held it at 3200 K for 4.5 ps, cooled it to 1400 K in 9 ps and then to 100 K, and relaxed it. r²SCAN in VASP at 420 eV (PAW, Γ point, dipole correction) then relaxed it for up to 12 steps, towards 0.12 eV/Å. Atoms tagged 0 stayed where the potentials put them, and those tagged 2 moved as one body. A threshold shift is the vacuum step of a blank, which is the same stack with a layer of HfO₂, less this stack's. The learned potential is poor for open 4f shells, so it melted Y in place of Eu, and only the DFT relaxation tells the two apart. There Eu is trivalent, with its 4f electrons held in the core, so their levels are left out of the gap. Our DFT code has no PAW file of Eu, Gd or Yb with 4f in the core, so VASP calculated these cells. The undoped ones are our DFT code's.", "check_against_measurements": "This method missed its check: for six elements, differences between mean shifts were 0.32 V off, where 0.25 was allowed and predicting no change gives 0.44. That supports a large change's direction, and not its size. The other quantities are unchecked. No measured shift was compared for Eu. Measured with Ti alone, in other stacks: about +0.25 V for 1 nm of its oxide (Maeng et al., Applied Physics Letters 96, 082905, 2010).", "limits": "There is no silicon channel, gate metal or fixed charge, and the layer was put at the interface by hand. The potentials have no explicit long-range electrostatics. PET-MAD's energies favour large dipoles more than r²SCAN's do, so it probably exaggerates differences between layers. The slab's free faces can set its gap. The melt's height is fixed by an assumed volume for each oxide, which the added thickness mostly repeats.", "note": "This is one small glass. Its step scatters from glass to glass by 0.6 to 1.2 V, depending on the layer, so only the mean of many is a prediction. A state's shares are of its weight inside VASP's PAW spheres, and another division would give other shares.", "zero_of_the_shifts": "The blank only adds HfO₂ to HfO₂, which should shift nothing, yet its vacuum step lies 0.26 ± 0.05 V from that of the stack with no layer, for an unknown cause. So the zero of these shifts is unsure by about that much, and those from the blank were mostly more negative than the measured ones. This layer's mean shift is negative from the blank and positive from the stack with no layer, so the calculation doesn't show which way it moves a threshold.", "threshold_shift_of_all_cells_V": {"mean": -0.197, "standard_error": 0.057, "cells": 125, "mean_from_the_stack_with_no_layer": 0.061}, "r2SCAN": {"vacuum_step_hafnia_less_silica_eV": -1.03, "slab_gap_eV": 3.424, "highest_filled_state_shares": {"O": 0.9, "Si": 0.0, "Hf": 0.01, "Ti": 0.01, "Eu": 0.08}, "lowest_empty_state_shares": {"O": 0.09, "Si": 0.0, "Hf": 0.08, "Ti": 0.83, "Eu": 0.0}, "threshold_shift_V": -0.247, "largest_force_left_eV_per_angstrom": 0.261, "dopants": {"Eu": {"effective_coordination_number": 4.99, "oxygen_bond_angstrom": 2.259, "share_of_its_oxygens_on_Si": 0.56, "share_of_its_oxygens_on_Hf": 0.22}, "Ti": {"effective_coordination_number": 4.1, "oxygen_bond_angstrom": 1.841, "share_of_its_oxygens_on_Si": 0.24, "share_of_its_oxygens_on_Hf": 0.57}}, "Si_O_Si_bridges": 44, "oxygens_on_one_Si": 8, "O_O_bonds": 0}, "structure_from_the_learned_potentials": {"cell_angstrom": [10.5, 10.5, 29.0], "elements": "O O O O O O Si O Si Si Si O O O O O Si Si Si O O O O O O Si Si Si O O O Si O O O O Si O O O O Si O O O O Si Si O O Si Si O O Si O O O O O Si Si Si Si O O O Si O O O Si O O Hf O O Hf Hf Hf O O O Hf O O O O Hf O O O Hf O O Hf O O O O Hf O Hf O O Hf O O O O O O Hf Hf Hf O Hf Hf O O O Hf Hf O Hf O O O Hf O Hf O O O O O O O O Hf Hf O O Hf O Ti Ti O O Ti O O O O O Ti O Ti O O O O O O Ti Eu Eu", "tags": "01000110010010111010110110011101111010000110111101110000110000011010101022221112112112212212212122211122122221112211111112221112121121212122221111111111111111111111111", "positions_angstrom": [[2.609, 7.785, 8.216], [4.716, 5.667, 12.109], [5.663, 5.964, 8.433], [4.306, 8.141, 6.268], [8.296, 1.01, 6.105], [7.585, 8.044, 11.972], [0.018, 0.536, 12.449], [8.242, 5.737, 7.428], [5.286, 4.387, 8.367], [5.829, 2.601, 13.683], [10.488, 8.053, 6.382], [6.395, 3.799, 7.358], [3.378, 2.75, 11.995], [2.153, 3.563, 5.648], [5.422, 4.013, 9.961], [1.433, 10.262, 9.329], [1.817, 3.135, 11.759], [8.825, 5.439, 5.942], [0.011, 6.953, 9.508], [3.838, 4.085, 7.705], [4.692, 1.139, 10.205], [3.5, 8.874, 10.348], [0.274, 1.742, 5.938], [7.274, 5.474, 11.226], [5.246, 8.956, 12.234], [6.728, 1.001, 6.435], [0.624, 3.317, 6.182], [3.676, 9.065, 11.944], [7.896, 7.234, 9.491], [9.852, 0.233, 10.928], [6.477, 1.127, 8.063], [5.695, 0.265, 9.253], [7.206, 2.213, 14.466], [6.722, 10.051, 10.32], [5.304, 1.312, 12.863], [6.797, 8.0, 7.452], [0.618, 3.809, 9.309], [1.538, 8.068, 5.864], [9.853, 0.628, 8.133], [2.889, 5.972, 6.193], [6.051, 10.086, 6.011], [2.199, 8.795, 9.439], [10.45, 2.39, 9.751], [4.785, 4.361, 5.288], [3.196, 0.097, 12.171], [1.93, 3.741, 10.23], [4.138, 1.339, 11.751], [0.063, 0.747, 9.566], [9.567, 6.902, 5.644], [0.063, 5.355, 9.385], [6.721, 9.405, 11.829], [8.047, 6.845, 11.048], [9.976, 4.324, 5.612], [4.895, 9.647, 8.333], [7.15, 6.618, 8.246], [6.222, 2.207, 5.451], [1.918, 3.64, 15.015], [1.222, 7.75, 10.275], [7.487, 4.775, 5.179], [0.604, 3.731, 7.737], [3.409, 4.463, 6.171], [5.507, 8.925, 7.014], [6.265, 3.812, 5.737], [5.801, 4.73, 11.433], [1.043, 1.76, 12.098], [0.049, 7.833, 8.034], [9.701, 4.112, 15.224], [2.859, 7.511, 6.633], [9.679, 6.942, 11.006], [9.984, 9.557, 6.033], [7.366, 10.308, 12.986], [9.77, 0.587, 6.526], [8.963, 3.588, 21.807], [1.97, 8.839, 21.814], [7.213, 10.252, 22.292], [3.713, 1.193, 23.821], [9.048, 5.094, 18.352], [7.023, 5.656, 18.056], [2.086, 3.48, 19.701], [5.465, 2.34, 23.395], [3.843, 7.499, 19.887], [9.323, 10.205, 18.299], [3.718, 8.884, 23.772], [8.7, 8.652, 19.664], [6.749, 10.402, 15.964], [1.966, 6.117, 22.004], [7.216, 6.443, 23.816], [6.251, 3.62, 12.517], [7.215, 5.002, 22.291], [1.966, 3.589, 21.81], [4.729, 3.16, 14.741], [5.468, 3.586, 21.808], [3.714, 10.252, 22.295], [2.116, 7.252, 18.148], [8.965, 8.837, 21.81], [7.434, 0.562, 17.83], [0.216, 6.443, 23.818], [5.464, 0.865, 22.006], [7.215, 1.194, 23.817], [7.316, 7.21, 19.737], [3.694, 5.945, 18.375], [1.909, 10.2, 18.195], [8.964, 2.34, 23.392], [3.716, 3.635, 23.766], [3.456, 4.901, 20.164], [1.967, 7.588, 23.396], [1.965, 0.867, 22.006], [0.214, 1.195, 23.819], [3.717, 6.441, 23.817], [3.705, 10.033, 20.141], [7.238, 4.545, 20.128], [1.905, 4.674, 18.091], [0.215, 10.254, 22.295], [3.715, 5.002, 22.29], [5.581, 8.544, 19.571], [7.144, 9.996, 20.224], [5.767, 3.022, 19.692], [0.387, 6.096, 18.318], [0.33, 4.748, 20.184], [0.029, 7.64, 19.586], [1.702, 6.272, 14.346], [5.466, 7.589, 23.392], [1.965, 2.34, 23.394], [0.214, 8.885, 23.77], [3.801, 0.73, 18.384], [3.052, 2.207, 17.24], [7.75, 2.155, 19.321], [8.965, 0.864, 22.004], [2.114, 8.629, 19.664], [5.463, 8.837, 21.807], [6.011, 8.506, 16.405], [4.788, 9.512, 17.84], [5.466, 6.114, 22.002], [0.401, 10.099, 20.242], [7.213, 8.886, 23.767], [3.744, 2.254, 19.833], [7.215, 3.636, 23.768], [3.808, 5.292, 16.323], [0.212, 3.636, 23.765], [0.215, 5.004, 22.292], [8.966, 7.589, 23.395], [8.966, 6.116, 22.004], [7.279, 8.996, 18.079], [9.064, 3.611, 19.725], [5.336, 4.491, 18.461], [0.679, 4.789, 14.296], [9.03, 7.286, 15.395], [0.613, 9.63, 12.889], [9.67, 6.466, 13.92], [8.283, 3.154, 15.717], [10.212, 6.962, 16.687], [5.427, 7.041, 17.942], [0.297, 2.3, 19.249], [9.569, 1.05, 13.67], [7.414, 6.876, 16.304], [8.15, 0.218, 14.523], [1.058, 4.33, 12.545], [0.344, 0.525, 18.724], [2.909, 7.939, 12.759], [4.904, 7.92, 14.993], [8.834, 9.06, 15.002], [5.657, 1.524, 18.254], [7.225, 4.134, 16.719], [8.694, 1.604, 16.596], [3.405, 3.537, 15.985], [0.731, 7.585, 12.706], [3.892, 6.363, 14.033]]}, "structure_after_r2SCAN": {"cell_angstrom": [10.5, 10.5, 29.0], "elements": "O O O O O O Si O Si Si Si O O O O O Si Si Si O O O O O O Si Si Si O O O Si O O O O Si O O O O Si O O O O Si Si O O Si Si O O Si O O O O O Si Si Si Si O O O Si O O O Si O O Hf O O Hf Hf Hf O O O Hf O O O O Hf O O O Hf O O Hf O O O O Hf O Hf O O Hf O O O O O O Hf Hf Hf O Hf Hf O O O Hf Hf O Hf O O O Hf O Hf O O O O O O O O Hf Hf O O Hf O Ti Ti O O Ti O O O O O Ti O Ti O O O O O O Ti Eu Eu", "tags": "01000110010010111010110110011101111010000110111101110000110000011010101022221112112112212212212122211122122221112211111112221112121121212122221111111111111111111111111", "positions_angstrom": [[2.609, 7.785, 8.216], [4.959, 5.736, 11.977], [5.663, 5.964, 8.433], [4.306, 8.141, 6.268], [8.296, 1.01, 6.105], [7.654, 7.926, 11.977], [0.281, 0.501, 12.375], [8.242, 5.737, 7.428], [5.286, 4.387, 8.367], [6.157, 2.517, 13.721], [10.488, 8.053, 6.382], [6.395, 3.799, 7.358], [3.639, 2.754, 11.99], [2.153, 3.563, 5.648], [5.531, 3.967, 9.942], [1.524, 10.314, 9.25], [2.089, 3.109, 11.69], [8.825, 5.439, 5.942], [0.129, 6.966, 9.482], [3.838, 4.085, 7.705], [4.86, 1.08, 10.256], [3.553, 8.931, 10.373], [0.274, 1.742, 5.938], [7.506, 5.321, 11.17], [5.438, 9.067, 12.167], [6.728, 1.001, 6.435], [0.624, 3.317, 6.182], [3.862, 9.12, 11.952], [7.856, 7.231, 9.507], [9.998, 0.241, 10.912], [6.477, 1.127, 8.063], [5.793, 0.209, 9.251], [7.625, 2.146, 14.324], [6.897, 9.969, 10.22], [5.58, 1.269, 12.872], [6.797, 8.0, 7.452], [0.766, 3.795, 9.3], [1.538, 8.068, 5.864], [9.853, 0.628, 8.133], [2.889, 5.972, 6.193], [6.051, 10.086, 6.011], [2.285, 8.855, 9.419], [10.531, 2.411, 9.746], [4.785, 4.361, 5.288], [3.384, 0.135, 12.261], [2.136, 3.629, 10.131], [4.375, 1.325, 11.808], [0.138, 0.773, 9.527], [9.567, 6.902, 5.644], [0.345, 5.376, 9.419], [6.943, 9.371, 11.757], [8.143, 6.769, 11.013], [9.976, 4.324, 5.612], [4.895, 9.647, 8.333], [7.15, 6.618, 8.246], [6.222, 2.207, 5.451], [2.48, 3.634, 15.016], [1.295, 7.824, 10.246], [7.487, 4.775, 5.179], [0.604, 3.731, 7.737], [3.409, 4.463, 6.171], [5.507, 8.925, 7.014], [6.265, 3.812, 5.737], [5.982, 4.677, 11.394], [1.269, 1.756, 12.007], [0.049, 7.833, 8.034], [10.295, 3.972, 15.215], [2.859, 7.511, 6.633], [9.762, 6.931, 10.925], [9.984, 9.557, 6.033], [7.718, 10.282, 12.824], [9.77, 0.587, 6.526], [9.881, 3.42, 21.554], [2.888, 8.671, 21.561], [8.132, 10.084, 22.039], [4.632, 1.025, 23.568], [9.921, 4.949, 18.158], [7.868, 5.492, 17.965], [3.011, 3.282, 19.395], [6.383, 2.172, 23.142], [4.713, 7.377, 19.692], [10.214, 10.123, 18.078], [4.637, 8.716, 23.519], [9.63, 8.51, 19.396], [7.247, 10.406, 15.891], [2.885, 5.949, 21.751], [8.134, 6.275, 23.564], [6.355, 3.644, 12.589], [8.133, 4.834, 22.038], [2.884, 3.421, 21.557], [5.158, 2.901, 14.936], [6.387, 3.418, 21.555], [4.633, 10.084, 22.043], [2.953, 7.112, 17.962], [9.883, 8.669, 21.558], [8.206, 0.387, 17.727], [1.135, 6.275, 23.566], [6.382, 0.697, 21.754], [8.134, 1.026, 23.564], [8.232, 7.082, 19.53], [4.57, 5.869, 18.216], [2.836, 10.019, 17.983], [9.883, 2.172, 23.139], [4.635, 3.467, 23.513], [4.278, 4.75, 19.921], [2.886, 7.42, 23.144], [2.884, 0.699, 21.753], [1.133, 1.027, 23.566], [4.636, 6.273, 23.564], [4.577, 9.892, 19.941], [8.141, 4.39, 19.907], [2.773, 4.551, 17.808], [1.134, 10.086, 22.042], [4.634, 4.834, 22.038], [6.482, 8.367, 19.376], [8.048, 9.846, 19.937], [6.653, 2.889, 19.481], [1.23, 5.967, 18.145], [1.242, 4.585, 19.919], [0.926, 7.473, 19.435], [2.135, 6.266, 14.412], [6.384, 7.421, 23.14], [2.884, 2.172, 23.142], [1.133, 8.717, 23.517], [4.678, 0.601, 18.294], [3.584, 2.175, 17.496], [8.619, 1.996, 19.124], [9.884, 0.696, 21.751], [2.976, 8.487, 19.448], [6.382, 8.669, 21.555], [6.912, 8.368, 16.198], [5.771, 9.413, 17.748], [6.384, 5.946, 21.749], [1.305, 9.934, 19.993], [8.131, 8.718, 23.514], [4.702, 2.089, 19.755], [8.134, 3.468, 23.516], [4.558, 5.266, 16.175], [1.131, 3.468, 23.513], [1.134, 4.836, 22.039], [9.884, 7.421, 23.142], [9.885, 5.948, 21.752], [8.266, 8.804, 17.782], [9.967, 3.44, 19.489], [6.149, 4.411, 18.335], [1.183, 4.751, 14.281], [9.621, 7.15, 15.378], [0.854, 9.56, 12.745], [10.126, 6.274, 13.89], [8.876, 2.937, 15.554], [10.858, 6.992, 16.68], [6.308, 6.925, 17.789], [1.151, 2.149, 19.06], [9.933, 0.987, 13.674], [8.096, 6.512, 16.145], [8.46, 0.123, 14.43], [1.45, 4.366, 12.483], [1.264, 0.401, 18.474], [3.211, 7.967, 12.817], [5.594, 7.893, 14.934], [8.912, 8.81, 14.936], [6.474, 1.45, 18.044], [8.007, 3.822, 16.777], [9.312, 1.335, 16.315], [3.868, 3.55, 16.117], [1.063, 7.463, 12.608], [4.377, 6.395, 14.024]]}, "run_times": ["melt and quench of 2 cells with the learned potential PET-MAD, 64 runs (167 atoms): 2,162 to 5,588 s each on 4 vCPUs (AMD EPYC, Intel Xeon).", "r²SCAN relaxation in VASP, 128 runs (167 atoms): 905 to 18,581 s each on 16 vCPUs (AMD EPYC, Intel Xeon).", "HSE06 single point in VASP, 4 runs (167 atoms): 1,545 to 2,309 s each on 16 vCPUs (AMD EPYC)."]}